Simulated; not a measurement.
{"material": "amorphous SiO₂/largely crystalline HfO₂ with an oxide layer of 75% Lu and 25% Ge", "family": "dipole layers between amorphous silica and largely crystalline hafnia", "design": {"dopant": "Ge", "codopant": "Lu", "share": 75}, "added_cations_1e14_per_cm2": {"Ge": 1.81, "Lu": 5.44}, "method": "Learned potentials made this structure. NEP89 quenched the two films, and PET-MAD relaxed them, and then, with every mass set to 25 u, melted the middle of the stack at 5000 K, held it at 3200 K for 4.5 ps, cooled it to 1400 K in 9 ps and then to 100 K, and relaxed it. r²SCAN at 500 eV (PAW, Γ point, dipole correction) then relaxed it for up to 12 steps, towards 0.12 eV/Å. Atoms tagged 0 stayed where the potentials put them, and those tagged 2 moved as one body. The undoped stacks' and crystalline oxides' values were calculated beforehand in the DFT code, with the same PAW files. A threshold shift is the vacuum step of a blank, which is the same stack with a layer of HfO₂, less this stack's.", "check_against_measurements": "This method missed its check: for six elements, differences between mean shifts were 0.32 V off, where 0.25 was allowed and predicting no change gives 0.44. That supports a large change's direction, and not its size. The other quantities are unchecked. No measured shift was compared for Ge. No measured shift was compared for Lu.", "limits": "There is no silicon channel, gate metal or fixed charge, and the layer was put at the interface by hand. The potentials have no explicit long-range electrostatics. PET-MAD's energies favour large dipoles more than r²SCAN's do, so it probably exaggerates differences between layers. The slab's free faces can set its gap. The melt's height is fixed by an assumed volume for each oxide, which the added thickness mostly repeats.", "note": "This is one small glass. Its step scatters from glass to glass by 0.6 to 1.2 V, depending on the layer, so only the mean of many is a prediction. A state's shares are as the DFT code divides it among the atoms, and another division would give other shares.", "zero_of_the_shifts": "The blank only adds HfO₂ to HfO₂, which should shift nothing, yet its vacuum step lies 0.26 ± 0.05 V from that of the stack with no layer, for an unknown cause. So the zero of these shifts is unsure by about that much, and those from the blank were mostly more negative than the measured ones. This layer's mean shift is negative from the blank and positive from the stack with no layer, so the calculation doesn't show which way it moves a threshold.", "threshold_shift_of_all_cells_V": {"mean": -0.256, "standard_error": 0.082, "cells": 127, "mean_from_the_stack_with_no_layer": 0.015}, "r2SCAN": {"vacuum_step_hafnia_less_silica_eV": -2.376, "slab_gap_eV": 3.586, "highest_filled_state_shares": {"O": 0.91, "Si": 0.02, "Hf": 0.0, "Lu": 0.07, "Ge": 0.0}, "lowest_empty_state_shares": {"O": 0.51, "Si": 0.01, "Hf": 0.36, "Lu": 0.03, "Ge": 0.09}, "threshold_shift_V": 1.46, "largest_force_left_eV_per_angstrom": 0.119, "dopants": {"Ge": {"effective_coordination_number": 3.88, "oxygen_bond_angstrom": 1.767, "share_of_its_oxygens_on_Si": 0.14, "share_of_its_oxygens_on_Hf": 0.43}, "Lu": {"effective_coordination_number": 4.34, "oxygen_bond_angstrom": 2.167, "share_of_its_oxygens_on_Si": 0.59, "share_of_its_oxygens_on_Hf": 0.36}}, "Si_O_Si_bridges": 41, "oxygens_on_one_Si": 14, "O_O_bonds": 0}, "structure_from_the_learned_potentials": {"cell_angstrom": [10.5, 10.5, 30.0], "elements": "O O O O O O O O O O Si O O Si O Si O Si Si Si O O Si O Si Si O O O O O O O O O Si Si Si Si O O O O Si Si Si Si O O O O O O Si O Si Si Si O Si Si O O O Si O O O O O O O O O Hf O O Hf O O O O Hf Hf O Hf Hf O O O O O O O Hf Hf Hf O O O Hf O O O O Hf O O O O O Hf Hf O O O O Hf O O O Hf Hf O O Hf Hf O O O Hf O Hf O O Hf Hf O Hf O Hf O O O Lu O O O O Lu O O Lu O O O O Lu Ge O Lu O O Ge Lu", "tags": "111111010110011001101100110001111110100000001100101011010100010101000000212212122222111121121111122112211112221212222211212122112222211111212211111111111111111111111", "positions_angstrom": [[1.401, 4.484, 12.899], [2.014, 3.81, 15.42], [10.14, 10.324, 11.378], [1.538, 0.472, 9.935], [9.908, 5.013, 11.332], [9.789, 8.739, 13.444], [4.453, 9.65, 7.154], [7.844, 9.552, 11.77], [8.537, 1.467, 6.705], [8.144, 7.008, 11.149], [2.09, 4.992, 14.251], [7.376, 3.233, 5.392], [0.946, 4.693, 7.394], [6.692, 4.185, 16.883], [5.499, 0.418, 11.034], [6.876, 3.673, 9.316], [5.668, 2.308, 6.917], [4.444, 1.102, 12.095], [1.685, 1.946, 10.601], [7.638, 4.477, 6.433], [7.488, 4.666, 10.406], [6.999, 2.114, 9.762], [7.037, 1.801, 6.177], [3.736, 7.984, 9.213], [8.182, 4.622, 14.302], [0.059, 10.326, 9.857], [4.227, 7.091, 6.806], [0.634, 2.072, 6.985], [2.06, 8.692, 7.287], [6.206, 8.124, 13.075], [3.691, 5.298, 14.063], [4.555, 5.986, 11.074], [8.873, 0.72, 13.584], [0.488, 2.52, 11.595], [4.444, 8.218, 14.936], [10.15, 5.696, 7.418], [7.06, 8.176, 11.649], [1.544, 3.213, 7.723], [5.978, 0.838, 9.564], [6.539, 0.26, 5.8], [0.088, 8.867, 9.12], [5.784, 6.479, 8.783], [7.687, 3.846, 7.931], [4.573, 2.698, 8.043], [5.178, 9.168, 13.846], [4.895, 7.106, 9.991], [0.469, 8.68, 7.538], [9.09, 5.178, 6.292], [5.889, 8.253, 10.564], [5.279, 3.87, 8.958], [4.212, 10.22, 13.012], [10.352, 9.984, 6.762], [3.054, 1.761, 11.451], [9.178, 9.972, 12.626], [9.738, 0.863, 8.892], [10.493, 3.884, 12.332], [5.798, 6.813, 7.175], [8.782, 5.694, 10.402], [4.536, 1.378, 8.999], [9.944, 0.983, 7.292], [3.575, 8.362, 7.624], [6.029, 10.29, 14.77], [6.461, 5.6, 6.346], [5.197, 3.941, 16.261], [6.073, 9.755, 7.017], [5.048, 2.428, 12.78], [9.519, 5.755, 8.911], [6.605, 8.215, 6.865], [3.15, 3.108, 7.382], [6.627, 10.364, 8.433], [1.504, 2.949, 9.311], [10.481, 7.232, 7.02], [4.671, 1.34, 22.79], [9.83, 2.717, 19.806], [1.168, 8.061, 24.18], [1.166, 9.315, 22.597], [6.522, 5.838, 17.118], [6.417, 5.476, 23.08], [4.753, 0.142, 19.086], [1.171, 6.589, 22.792], [6.417, 4.101, 24.55], [8.165, 9.317, 22.597], [9.918, 5.478, 23.08], [4.67, 2.809, 24.182], [3.744, 0.782, 16.574], [1.145, 3.837, 20.366], [9.957, 0.935, 18.67], [0.976, 5.312, 18.954], [8.168, 6.592, 22.79], [7.169, 3.4, 18.264], [9.999, 5.018, 20.999], [1.171, 4.063, 22.6], [7.935, 0.099, 18.746], [6.556, 7.983, 20.666], [2.986, 6.323, 19.1], [0.94, 9.343, 20.472], [3.038, 1.284, 19.39], [2.92, 1.662, 24.608], [2.918, 4.102, 24.558], [9.737, 1.547, 16.895], [8.24, 4.014, 20.41], [9.913, 1.663, 24.607], [2.92, 6.913, 24.608], [6.422, 5.226, 20.917], [10.324, 6.914, 17.193], [6.4, 6.48, 19.242], [4.448, 7.708, 19.278], [6.418, 9.353, 24.555], [8.169, 1.344, 22.781], [4.668, 6.591, 22.788], [2.945, 10.2, 20.9], [9.916, 0.227, 23.081], [4.71, 3.843, 20.512], [6.417, 6.91, 24.607], [9.918, 6.912, 24.606], [4.674, 9.316, 22.595], [4.665, 4.064, 22.599], [2.918, 0.227, 23.08], [7.932, 7.918, 18.615], [1.334, 0.333, 19.022], [1.167, 1.339, 22.797], [4.906, 9.234, 20.527], [4.67, 8.061, 24.18], [9.813, 0.135, 20.973], [2.918, 9.354, 24.549], [8.168, 2.811, 24.176], [6.33, 1.489, 19.043], [6.515, 2.718, 20.633], [8.168, 4.069, 22.594], [6.423, 1.66, 24.605], [8.167, 8.061, 24.181], [9.917, 4.104, 24.551], [6.42, 0.224, 23.079], [2.876, 5.172, 20.841], [1.232, 6.208, 14.915], [10.004, 6.902, 19.145], [8.288, 9.207, 20.482], [7.771, 3.673, 15.676], [1.168, 2.812, 24.184], [8.333, 5.622, 19.225], [2.919, 5.474, 23.085], [9.913, 9.354, 24.552], [9.779, 7.904, 20.939], [1.982, 2.914, 18.434], [5.056, 4.528, 12.538], [6.479, 1.207, 16.921], [5.947, 9.071, 17.235], [2.906, 2.602, 20.862], [6.51, 0.034, 20.898], [8.254, 1.228, 15.436], [9.977, 9.239, 18.911], [2.954, 5.928, 17.127], [4.65, 6.296, 15.785], [6.809, 4.912, 13.533], [1.602, 7.696, 19.617], [4.753, 5.205, 19.056], [4.58, 2.586, 18.809], [0.928, 5.135, 16.798], [5.282, 0.011, 16.358], [8.649, 9.446, 16.071], [9.939, 7.619, 15.12], [9.342, 3.712, 13.513], [8.851, 5.936, 14.89], [7.703, 9.216, 17.46], [3.453, 2.886, 16.718]]}, "structure_after_r2SCAN": {"cell_angstrom": [10.5, 10.5, 30.0], "elements": "O O O O O O O O O O Si O O Si O Si O Si Si Si O O Si O Si Si O O O O O O O O O Si Si Si Si O O O O Si Si Si Si O O O O O O Si O Si Si Si O Si Si O O O Si O O O O O O O O O Hf O O Hf O O O O Hf Hf O Hf Hf O O O O O O O Hf Hf Hf O O O Hf O O O O Hf O O O O O Hf Hf O O O O Hf O O O Hf Hf O O Hf Hf O O O Hf O Hf O O Hf Hf O Hf O Hf O O O Lu O O O O Lu O O Lu O O O O Lu Ge O Lu O O Ge Lu", "tags": "111111010110011001101100110001111110100000001100101011010100010101000000212212122222111121121111122112211112221212222211212122112222211111212211111111111111111111111", "positions_angstrom": [[1.596, 4.522, 12.777], [2.36, 3.839, 15.268], [10.319, 10.355, 11.356], [1.616, 0.479, 9.816], [9.971, 4.997, 11.304], [9.885, 8.702, 13.311], [4.453, 9.65, 7.154], [7.983, 9.575, 11.641], [8.537, 1.467, 6.705], [8.18, 6.991, 11.135], [2.415, 5.001, 14.073], [7.376, 3.233, 5.392], [0.946, 4.693, 7.394], [7.091, 4.243, 16.83], [5.535, 0.385, 11.031], [6.876, 3.673, 9.316], [5.668, 2.308, 6.917], [4.516, 1.118, 12.084], [1.758, 1.918, 10.564], [7.638, 4.477, 6.433], [7.489, 4.65, 10.445], [6.992, 2.122, 9.775], [7.037, 1.801, 6.177], [3.736, 7.984, 9.213], [8.484, 4.698, 14.281], [0.129, 10.342, 9.812], [4.227, 7.091, 6.806], [0.634, 2.072, 6.985], [2.06, 8.692, 7.287], [6.325, 8.199, 13.013], [4.018, 5.29, 13.892], [4.643, 6.066, 11.101], [9.031, 0.721, 13.494], [0.596, 2.499, 11.591], [4.676, 8.27, 14.956], [10.15, 5.696, 7.418], [7.146, 8.222, 11.573], [1.544, 3.213, 7.723], [5.978, 0.838, 9.564], [6.539, 0.26, 5.8], [0.088, 8.867, 9.12], [5.784, 6.479, 8.783], [7.687, 3.846, 7.931], [4.573, 2.698, 8.043], [5.34, 9.237, 13.838], [4.934, 7.16, 9.981], [0.469, 8.68, 7.538], [9.09, 5.178, 6.292], [5.968, 8.301, 10.496], [5.279, 3.87, 8.958], [4.315, 10.289, 13.08], [10.352, 9.984, 6.762], [3.105, 1.705, 11.447], [9.299, 9.97, 12.536], [9.738, 0.863, 8.892], [10.667, 3.9, 12.271], [5.798, 6.813, 7.175], [8.82, 5.681, 10.402], [4.536, 1.378, 8.999], [9.944, 0.983, 7.292], [3.575, 8.362, 7.624], [6.259, 10.336, 14.702], [6.461, 5.6, 6.346], [5.612, 3.968, 16.195], [6.073, 9.755, 7.017], [5.161, 2.477, 12.676], [9.519, 5.755, 8.911], [6.605, 8.215, 6.865], [3.15, 3.108, 7.382], [6.627, 10.364, 8.433], [1.504, 2.949, 9.311], [10.481, 7.232, 7.02], [5.177, 1.373, 22.676], [10.301, 2.761, 19.679], [1.674, 8.094, 24.066], [1.672, 9.348, 22.483], [6.952, 5.89, 17.026], [6.923, 5.51, 22.966], [5.276, 0.185, 19.0], [1.677, 6.623, 22.678], [6.923, 4.135, 24.436], [8.67, 9.35, 22.483], [10.424, 5.511, 22.966], [5.176, 2.842, 24.068], [4.144, 0.834, 16.663], [1.639, 3.877, 20.231], [10.444, 0.984, 18.56], [1.452, 5.37, 18.834], [8.674, 6.626, 22.676], [7.615, 3.474, 18.195], [10.502, 5.033, 20.901], [1.677, 4.097, 22.486], [8.427, 0.156, 18.64], [7.059, 8.031, 20.554], [3.475, 6.357, 18.962], [1.446, 9.383, 20.347], [3.543, 1.306, 19.248], [3.426, 1.695, 24.494], [3.424, 4.136, 24.444], [10.215, 1.611, 16.798], [8.736, 4.067, 20.296], [10.419, 1.696, 24.493], [3.426, 6.946, 24.494], [6.916, 5.274, 20.807], [10.773, 6.982, 17.058], [6.886, 6.529, 19.133], [4.923, 7.737, 19.21], [6.924, 9.386, 24.441], [8.674, 1.378, 22.668], [5.174, 6.625, 22.674], [3.448, 10.24, 20.782], [10.422, 0.26, 22.967], [5.198, 3.878, 20.395], [6.923, 6.944, 24.493], [10.424, 6.946, 24.492], [5.18, 9.349, 22.481], [5.171, 4.098, 22.485], [3.424, 0.26, 22.966], [8.417, 7.978, 18.498], [1.819, 0.392, 18.914], [1.673, 1.373, 22.683], [5.411, 9.269, 20.416], [5.176, 8.094, 24.066], [10.318, 0.178, 20.863], [3.424, 9.387, 24.435], [8.674, 2.844, 24.062], [6.826, 1.549, 18.955], [7.007, 2.762, 20.549], [8.674, 4.102, 22.48], [6.929, 1.693, 24.491], [8.673, 8.095, 24.067], [10.422, 4.138, 24.437], [6.926, 0.258, 22.965], [3.358, 5.213, 20.715], [1.635, 6.258, 14.763], [10.495, 6.98, 19.005], [8.788, 9.253, 20.373], [8.164, 3.733, 15.644], [1.674, 2.846, 24.07], [8.829, 5.685, 19.128], [3.425, 5.508, 22.971], [10.419, 9.387, 24.438], [10.282, 7.954, 20.822], [2.458, 2.984, 18.328], [5.426, 4.552, 12.357], [6.925, 1.242, 16.832], [6.407, 9.113, 17.161], [3.392, 2.625, 20.732], [7.021, 0.072, 20.803], [8.682, 1.337, 15.377], [10.474, 9.283, 18.799], [3.442, 5.918, 16.993], [5.075, 6.281, 15.561], [7.046, 5.009, 13.623], [2.093, 7.751, 19.456], [5.24, 5.245, 18.954], [5.074, 2.633, 18.707], [1.379, 5.207, 16.674], [5.68, 0.053, 16.344], [9.09, 9.539, 15.962], [10.362, 7.675, 14.982], [9.562, 3.714, 13.488], [9.231, 5.993, 14.807], [8.161, 9.282, 17.356], [3.841, 2.949, 16.598]]}, "run_times": ["melt and quench of 2 cells with the learned potential PET-MAD, 64 runs (165 atoms): 2,014 to 6,081 s each on 4 vCPUs (AMD EPYC, Intel Xeon).", "r²SCAN relaxation, 128 runs (165 atoms): 111 to 1,196 s each on 16 vCPUs (AMD EPYC, Intel Xeon).", "HSE06 single point, 4 runs (165 atoms): 721 to 975 s each on 16 vCPUs (AMD EPYC, Intel Xeon)."]}